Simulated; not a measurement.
{"material": "amorphous Nb₀.₆Dy₀.₄O₂.₁ on 4H-SiC", "family": "amorphous insulators on GaN and silicon carbide", "design": {"channel": "4H-SiC", "host": "Nb", "guest": "Dy", "share": 0.4, "nitrogen": 0}, "what": "one periodic stack of amorphous Nb₀.₆Dy₀.₄O₂.₁ and 4H-SiC(0001), with two interfaces", "formula": "Dy12Nb18C120H24O75Si120", "method": "Quenched from the melt with the learned potential PET-MAD, and partly relaxed in r²SCAN (our DFT code) with the channel's inner planes held. The barriers use this stack's line-up, HSE06 edges for the channel, and dielectric-dependent PBE0 edges for the vibrating glass. The channel is two mirrored halves, whose backs are capped with hydrogen and face each other across a gap.", "check_against_measurements": {"summary": "Barriers for holes were compared with 18 photoemission values from three groups, mostly of simple oxides on GaN. A change of insulator within one group's values was 0.63 eV off, against 1.03 eV for predicting no change, but among the metal oxides alone it was hardly better than predicting no change. Barriers for electrons failed the same check (1.6 eV off, no better than no change), and oxynitrides, the interface's own dipole and the other properties are unchecked.", "properties": {"barrier for holes": {"bar": "missed, with an error in a change of 0.63 eV, where 0.5 was allowed and predicting no change gives 1.03", "least_change_taken_as_resolved": "0.65 eV"}}, "failed": {"barrier for electrons": "an error in a change of 1.63 eV, against a bar of 0.50 and 1.60 for predicting no change"}}, "known_limit": "Against 12 measured cases on GaN and SiC, ten of this method's conduction edges were within about 0.8 eV, as often high as low. MgO's was about 3 eV too low, and that of an oxide of Al and Ti 1.5 eV too high. So a change in the barrier for electrons between insulators was no better than predicting none. Where our DFT code holds a lanthanide's 4f shell in the core, it uses pslibrary's PAW files with an added f projector. That projector was set by agreement with VASP, so a repeat in VASP isn't wholly independent.", "caveats": ["The learned potential treated Dy as Y. DFT has Dy with its 4f shell in the core, so the edges leave out any 4f levels.", "By our own rule, a cell is partly crystallised if its cations' strongest Bragg peak is over half a perfect crystal's. Glassy ones have 0.15 to 0.4 of it, and some lie between.", "The hybrid's gaps of these glasses can miss those of real films by about 2 eV either way. Silica's is 9.9 eV against a measured 8.9 (Afanas'ev and Stesmans, 2000), and MgO's barriers on GaN are 2.3 eV for holes and 0.1 for electrons, against a measured 1.2 and 2.8 (Supardan and colleagues, 2019)."], "quench_ps": 13.8, "partly_crystallised": false, "strongest_bragg_peak_of_the_cations": 0.286, "barriers_ev": {"electrons": -0.867, "holes": 2.938}, "r2scan_gap_at_one_k_point_ev": 0.983, "largest_force_left_ev_angstrom": 0.074, "structure_from_learned_potential": {"lattice_angstrom": [[9.228, 5.328, 0.0], [-9.228, 5.328, 0.0], [0.0, 0.0, 45.306]], "sites_fractional": [["Si", 0.998, 0.5038, 0.6046], ["Si", 0.166, 0.8341, 0.6054], ["Si", 0.0046, 0.0028, 0.6072], ["Si", 0.1644, 0.3329, 0.6068], ["Si", 0.3298, 0.6662, 0.6048], ["Si", 0.3352, 0.1712, 0.6057], ["Si", 0.499, 0.5048, 0.6072], ["Si", 0.668, 0.8358, 0.6045], ["Si", 0.5007, 0.0028, 0.6039], ["Si", 0.667, 0.3355, 0.6043], ["Si", 0.831, 0.6683, 0.6043], ["Si", 0.8323, 0.169, 0.6061], ["C", 0.1654, 0.6682, 0.5906], ["C", 0.3324, 0.0016, 0.5913], ["C", 0.1674, 0.1689, 0.5915], ["C", 0.3318, 0.5002, 0.5919], ["C", 0.4988, 0.8336, 0.5915], ["C", 0.5014, 0.3385, 0.5919], ["C", 0.6649, 0.6678, 0.591], ["C", 0.8361, 0.0035, 0.592], ["C", 0.6676, 0.1694, 0.5905], ["C", 0.832, 0.502, 0.5905], ["C", 0.9996, 0.8345, 0.5917], ["C", 0.999, 0.3358, 0.5921], ["Si", 0.1664, 0.6669, 0.5493], ["Si", 0.3328, 0.0003, 0.5496], ["Si", 0.1666, 0.167, 0.55], ["Si", 0.333, 0.4995, 0.55], ["Si", 0.4996, 0.8331, 0.5495], ["Si", 0.5, 0.3345, 0.5499], ["Si", 0.666, 0.6664, 0.5495], ["Si", 0.8344, 0.0009, 0.55], ["Si", 0.6671, 0.1673, 0.5492], ["Si", 0.833, 0.5002, 0.5491], ["Si", 0.0, 0.8339, 0.5498], ["Si", 0.9999, 0.3335, 0.55], ["C", 0.1667, 0.5, 0.5355], ["C", 0.3333, 0.8333, 0.5355], ["C", 0.1667, 1.0, 0.5355], ["C", 0.3333, 0.3333, 0.5355], ["C", 0.5, 0.6667, 0.5355], ["C", 0.5, 0.1667, 0.5355], ["C", 0.6667, 0.5, 0.5355], ["C", 0.8333, 0.8333, 0.5355], ["C", 0.6667, 1.0, 0.5355], ["C", 0.8333, 0.3333, 0.5355], ["C", 0.0, 0.6667, 0.5355], ["C", 0.0, 0.1667, 0.5355], ["Si", 0.1667, 0.5, 0.4937], ["Si", 0.3333, 0.8333, 0.4937], ["Si", 0.1667, 1.0, 0.4937], ["Si", 0.3333, 0.3333, 0.4937], ["Si", 0.5, 0.6667, 0.4937], ["Si", 0.5, 0.1667, 0.4937], ["Si", 0.6667, 0.5, 0.4937], ["Si", 0.8333, 0.8333, 0.4937], ["Si", 0.6667, 1.0, 0.4937], ["Si", 0.8333, 0.3333, 0.4937], ["Si", 0.0, 0.6667, 0.4937], ["Si", 0.0, 0.1667, 0.4937], ["C", 0.1667, 0.6667, 0.4798], ["C", 0.3333, 0.0, 0.4798], ["C", 0.1667, 0.1667, 0.4798], ["C", 0.3333, 0.5, 0.4798], ["C", 0.5, 0.8333, 0.4798], ["C", 0.5, 0.3333, 0.4798], ["C", 0.6667, 0.6667, 0.4798], ["C", 0.8333, 0.0, 0.4798], ["C", 0.6667, 0.1667, 0.4798], ["C", 0.8333, 0.5, 0.4798], ["C", 0.0, 0.8333, 0.4798], ["C", 0.0, 0.3333, 0.4798], ["Si", 0.1667, 0.6667, 0.4381], ["Si", 0.3333, 0.0, 0.4381], ["Si", 0.1667, 0.1667, 0.4381], ["Si", 0.3333, 0.5, 0.4381], ["Si", 0.5, 0.8333, 0.4381], ["Si", 0.5, 0.3333, 0.4381], ["Si", 0.6667, 0.6667, 0.4381], ["Si", 0.8333, 0.0, 0.4381], ["Si", 0.6667, 0.1667, 0.4381], ["Si", 0.8333, 0.5, 0.4381], ["Si", 0.0, 0.8333, 0.4381], ["Si", 0.0, 0.3333, 0.4381], ["C", 1.0, 0.5, 0.4244], ["C", 0.1667, 0.8333, 0.4244], ["C", 0.0, 0.0, 0.4244], ["C", 0.1667, 0.3333, 0.4244], ["C", 0.3333, 0.6667, 0.4244], ["C", 0.3333, 0.1667, 0.4244], ["C", 0.5, 0.5, 0.4244], ["C", 0.6667, 0.8333, 0.4244], ["C", 0.5, 1.0, 0.4244], ["C", 0.6667, 0.3333, 0.4244], ["C", 0.8333, 0.6667, 0.4244], ["C", 0.8333, 0.1667, 0.4244], ["Si", 1.0, 0.5, 0.3826], ["Si", 0.1667, 0.8333, 0.3826], ["Si", 0.0, 0.0, 0.3826], ["Si", 0.1667, 0.3333, 0.3826], ["Si", 0.3333, 0.6667, 0.3826], ["Si", 0.3333, 0.1667, 0.3826], ["Si", 0.5, 0.5, 0.3826], ["Si", 0.6667, 0.8333, 0.3826], ["Si", 0.5, 1.0, 0.3826], ["Si", 0.6667, 0.3333, 0.3826], ["Si", 0.8333, 0.6667, 0.3826], ["Si", 0.8333, 0.1667, 0.3826], ["C", 0.1667, 0.6667, 0.3687], ["C", 0.3333, 0.0, 0.3687], ["C", 0.1667, 0.1667, 0.3687], ["C", 0.3333, 0.5, 0.3687], ["C", 0.5, 0.8333, 0.3687], ["C", 0.5, 0.3333, 0.3687], ["C", 0.6667, 0.6667, 0.3687], ["C", 0.8333, 0.0, 0.3687], ["C", 0.6667, 0.1667, 0.3687], ["C", 0.8333, 0.5, 0.3687], ["C", 0.0, 0.8333, 0.3687], ["C", 0.0, 0.3333, 0.3687], ["H", 0.1667, 0.6667, 0.345], ["H", 0.3333, 0.0, 0.345], ["H", 0.1667, 0.1667, 0.345], ["H", 0.3333, 0.5, 0.345], ["H", 0.5, 0.8333, 0.345], ["H", 0.5, 0.3333, 0.345], ["H", 0.6667, 0.6667, 0.345], ["H", 0.8333, 0.0, 0.345], ["H", 0.6667, 0.1667, 0.345], ["H", 0.8333, 0.5, 0.345], ["H", 0.0, 0.8333, 0.345], ["H", 0.0, 0.3333, 0.345], ["Si", 0.0018, 0.4996, 0.9982], ["Si", 0.1725, 0.8371, 0.0008], ["Si", 0.0039, 0.0041, 0.9991], ["Si", 0.1678, 0.3325, 0.9991], ["Si", 0.3335, 0.6696, 0.9996], ["Si", 0.3334, 0.1674, 0.9998], ["Si", 0.4999, 0.5025, 0.9995], ["Si", 0.6707, 0.8342, 0.0017], ["Si", 0.5066, 0.0046, 0.0017], ["Si", 0.6682, 0.3365, 0.9989], ["Si", 0.8344, 0.6675, 0.9982], ["Si", 0.837, 0.1701, 0.9999], ["C", 0.1674, 0.6679, 0.0136], ["C", 0.3378, 0.0036, 0.0145], ["C", 0.1683, 0.1677, 0.0141], ["C", 0.3329, 0.5024, 0.0131], ["C", 0.5021, 0.834, 0.014], ["C", 0.5004, 0.3345, 0.0131], ["C", 0.6687, 0.6673, 0.0141], ["C", 0.837, 0.0021, 0.0137], ["C", 0.6706, 0.1715, 0.0141], ["C", 0.8356, 0.5017, 0.0129], ["C", 0.0025, 0.8356, 0.0123], ["C", 0.0032, 0.3351, 0.0138], ["Si", 0.1664, 0.6663, 0.0553], ["Si", 0.3341, 0.001, 0.0558], ["Si", 0.1667, 0.1669, 0.0554], ["Si", 0.3329, 0.5004, 0.055], ["Si", 0.5, 0.8329, 0.0557], ["Si", 0.5001, 0.3334, 0.055], ["Si", 0.6671, 0.6664, 0.0554], ["Si", 0.8345, 0.0006, 0.0554], ["Si", 0.6676, 0.1682, 0.0555], ["Si", 0.8337, 0.5002, 0.0547], ["Si", 0.0001, 0.8335, 0.0549], ["Si", 0.0006, 0.3338, 0.0551], ["C", 0.1667, 0.5, 0.0693], ["C", 0.3333, 0.8333, 0.0693], ["C", 0.1667, 1.0, 0.0693], ["C", 0.3333, 0.3333, 0.0693], ["C", 0.5, 0.6667, 0.0693], ["C", 0.5, 0.1667, 0.0693], ["C", 0.6667, 0.5, 0.0693], ["C", 0.8333, 0.8333, 0.0693], ["C", 0.6667, 1.0, 0.0693], ["C", 0.8333, 0.3333, 0.0693], ["C", 0.0, 0.6667, 0.0693], ["C", 0.0, 0.1667, 0.0693], ["Si", 0.1667, 0.5, 0.1111], ["Si", 0.3333, 0.8333, 0.1111], ["Si", 0.1667, 1.0, 0.1111], ["Si", 0.3333, 0.3333, 0.1111], ["Si", 0.5, 0.6667, 0.1111], ["Si", 0.5, 0.1667, 0.1111], ["Si", 0.6667, 0.5, 0.1111], ["Si", 0.8333, 0.8333, 0.1111], ["Si", 0.6667, 1.0, 0.1111], ["Si", 0.8333, 0.3333, 0.1111], ["Si", 0.0, 0.6667, 0.1111], ["Si", 0.0, 0.1667, 0.1111], ["C", 0.1667, 0.6667, 0.1251], ["C", 0.3333, 0.0, 0.1251], ["C", 0.1667, 0.1667, 0.1251], ["C", 0.3333, 0.5, 0.1251], ["C", 0.5, 0.8333, 0.1251], ["C", 0.5, 0.3333, 0.1251], ["C", 0.6667, 0.6667, 0.1251], ["C", 0.8333, 0.0, 0.1251], ["C", 0.6667, 0.1667, 0.1251], ["C", 0.8333, 0.5, 0.1251], ["C", 0.0, 0.8333, 0.1251], ["C", 0.0, 0.3333, 0.1251], ["Si", 0.1667, 0.6667, 0.1667], ["Si", 0.3333, 0.0, 0.1667], ["Si", 0.1667, 0.1667, 0.1667], ["Si", 0.3333, 0.5, 0.1667], ["Si", 0.5, 0.8333, 0.1667], ["Si", 0.5, 0.3333, 0.1667], ["Si", 0.6667, 0.6667, 0.1667], ["Si", 0.8333, 0.0, 0.1667], ["Si", 0.6667, 0.1667, 0.1667], ["Si", 0.8333, 0.5, 0.1667], ["Si", 0.0, 0.8333, 0.1667], ["Si", 0.0, 0.3333, 0.1667], ["C", 1.0, 0.5, 0.1805], ["C", 0.1667, 0.8333, 0.1805], ["C", 0.0, 0.0, 0.1805], ["C", 0.1667, 0.3333, 0.1805], ["C", 0.3333, 0.6667, 0.1805], ["C", 0.3333, 0.1667, 0.1805], ["C", 0.5, 0.5, 0.1805], ["C", 0.6667, 0.8333, 0.1805], ["C", 0.5, 1.0, 0.1805], ["C", 0.6667, 0.3333, 0.1805], ["C", 0.8333, 0.6667, 0.1805], ["C", 0.8333, 0.1667, 0.1805], ["Si", 1.0, 0.5, 0.2223], ["Si", 0.1667, 0.8333, 0.2223], ["Si", 0.0, 0.0, 0.2223], ["Si", 0.1667, 0.3333, 0.2223], ["Si", 0.3333, 0.6667, 0.2223], ["Si", 0.3333, 0.1667, 0.2223], ["Si", 0.5, 0.5, 0.2223], ["Si", 0.6667, 0.8333, 0.2223], ["Si", 0.5, 1.0, 0.2223], ["Si", 0.6667, 0.3333, 0.2223], ["Si", 0.8333, 0.6667, 0.2223], ["Si", 0.8333, 0.1667, 0.2223], ["C", 0.1667, 0.6667, 0.2362], ["C", 0.3333, 0.0, 0.2362], ["C", 0.1667, 0.1667, 0.2362], ["C", 0.3333, 0.5, 0.2362], ["C", 0.5, 0.8333, 0.2362], ["C", 0.5, 0.3333, 0.2362], ["C", 0.6667, 0.6667, 0.2362], ["C", 0.8333, 0.0, 0.2362], ["C", 0.6667, 0.1667, 0.2362], ["C", 0.8333, 0.5, 0.2362], ["C", 0.0, 0.8333, 0.2362], ["C", 0.0, 0.3333, 0.2362], ["H", 0.1667, 0.6667, 0.2598], ["H", 0.3333, 0.0, 0.2598], ["H", 0.1667, 0.1667, 0.2598], ["H", 0.3333, 0.5, 0.2598], ["H", 0.5, 0.8333, 0.2598], ["H", 0.5, 0.3333, 0.2598], ["H", 0.6667, 0.6667, 0.2598], ["H", 0.8333, 0.0, 0.2598], ["H", 0.6667, 0.1667, 0.2598], ["H", 0.8333, 0.5, 0.2598], ["H", 0.0, 0.8333, 0.2598], ["H", 0.0, 0.3333, 0.2598], ["O", 0.1618, 0.5076, 0.6908], ["Nb", 0.9254, 0.2729, 0.7963], ["Nb", 0.1706, 0.1226, 0.9339], ["O", 0.0119, 0.495, 0.9626], ["Nb", 0.151, 0.7685, 0.7775], ["O", 0.6711, 0.8315, 0.6404], ["O", 0.5321, 0.0611, 0.753], ["O", 0.8433, 0.3321, 0.7691], ["O", 0.389, 0.5441, 0.8021], ["Nb", 0.6519, 0.759, 0.8562], ["O", 0.8218, 0.8628, 0.6921], ["O", 0.4759, 0.5443, 0.8561], ["O", 0.982, 0.6127, 0.6924], ["O", 0.2997, 0.447, 0.7362], ["O", 0.1323, 0.6039, 0.752], ["Nb", 0.4839, 0.173, 0.883], ["O", 0.8658, 0.078, 0.7958], ["Nb", 0.8128, 0.5106, 0.6696], ["O", 0.3739, 0.2592, 0.9074], ["O", 0.3084, 0.6596, 0.6411], ["O", 0.824, 0.1686, 0.6424], ["Dy", 0.949, 0.1805, 0.8718], ["O", 0.4287, 0.2166, 0.8025], ["Dy", 0.921, 0.9071, 0.8101], ["O", 0.5077, 0.6934, 0.6936], ["O", 0.6808, 0.3376, 0.6411], ["O", 0.5129, 0.0019, 0.9655], ["O", 0.6554, 0.1916, 0.8671], ["O", 0.6896, 0.0372, 0.6919], ["Dy", 0.9381, 0.0991, 0.6772], ["O", 0.1296, 0.9751, 0.9088], ["Nb", 0.3168, 0.6201, 0.836], ["O", 0.0187, 0.005, 0.6429], ["O", 0.0759, 0.9046, 0.8434], ["O", 0.7354, 0.4559, 0.8367], ["O", 0.3607, 0.2085, 0.7444], ["Dy", 0.963, 0.4112, 0.7242], ["O", 0.4976, 0.5195, 0.6435], ["O", 0.7078, 0.701, 0.8223], ["O", 0.979, 0.2226, 0.7204], ["O", 0.6786, 0.3824, 0.8991], ["Nb", 0.6812, 0.8658, 0.9247], ["Dy", 0.5431, 0.4518, 0.8183], ["O", 0.1994, 0.4555, 0.8577], ["Nb", 0.3524, 0.8583, 0.9403], ["O", 0.018, 0.0176, 0.9623], ["Dy", 0.7279, 0.2164, 0.9312], ["Nb", 0.3166, 0.3692, 0.8804], ["O", 0.3276, 0.0183, 0.8622], ["O", 0.3452, 0.1772, 0.6412], ["O", 0.4328, 0.7465, 0.7546], ["O", 0.6853, 0.5486, 0.6898], ["Nb", 0.6675, 0.7169, 0.6735], ["O", 0.16, 0.1912, 0.851], ["Nb", 0.2532, 0.1027, 0.8292], ["Dy", 0.154, 0.2134, 0.7439], ["O", 0.1699, 0.3223, 0.9631], ["Nb", 0.3876, 0.0846, 0.767], ["O", 0.9531, 0.6251, 0.8768], ["Dy", 0.2427, 0.0246, 0.6744], ["Dy", 0.4856, 0.8959, 0.7167], ["O", 0.4265, 0.2891, 0.8535], ["Nb", 0.1707, 0.6603, 0.669], ["O", 0.2797, 0.8196, 0.6924], ["O", 0.5029, 0.795, 0.8465], ["O", 0.5155, 0.0169, 0.6396], ["O", 0.6671, 0.3396, 0.9624], ["O", 0.8183, 0.9434, 0.8535], ["O", 0.5015, 0.827, 0.9164], ["O", 0.2277, 0.9061, 0.7468], ["O", 0.7808, 0.3372, 0.6911], ["O", 0.168, 0.8285, 0.6417], ["Nb", 0.2946, 0.5676, 0.7655], ["O", 0.1112, 0.3509, 0.7808], ["O", 0.2223, 0.7264, 0.8535], ["O", 0.6794, 0.8379, 0.965], ["O", 0.815, 0.6553, 0.6408], ["O", 0.1807, 0.1766, 0.6953], ["O", 0.978, 0.7511, 0.7859], ["O", 0.2196, 0.6441, 0.8025], ["O", 0.5, 0.5061, 0.9641], ["Nb", 0.8196, 0.4131, 0.8669], ["O", 0.9242, 0.3493, 0.899], ["O", 0.3299, 0.6868, 0.9625], ["O", 0.9911, 0.5237, 0.6409], ["O", 0.2206, 0.7778, 0.9092], ["O", 0.8338, 0.1704, 0.9645], ["O", 0.3511, 0.5038, 0.9081], ["O", 0.6915, 0.7262, 0.8991], ["O", 0.1593, 0.3294, 0.6427], ["O", 0.3137, 0.153, 0.9635], ["O", 0.8239, 0.6634, 0.9625], ["Dy", 0.137, 0.4533, 0.931], ["O", 0.1405, 0.0812, 0.7947], ["O", 0.4768, 0.1, 0.6919], ["Nb", 0.1293, 0.8033, 0.8737], ["Nb", 0.639, 0.1509, 0.6697], ["O", 0.7908, 0.0485, 0.9092], ["O", 0.1221, 0.2446, 0.9063], ["O", 0.2834, 0.9352, 0.8016], ["Dy", 0.3124, 0.4236, 0.678], ["Dy", 0.6539, 0.5162, 0.935], ["O", 0.206, 0.8523, 0.9649], ["O", 0.9094, 0.323, 0.8378], ["O", 0.4711, 0.0621, 0.9154]]}, "structure_after_r2scan": {"lattice_angstrom": [[9.228, 5.328, 0.0], [-9.228, 5.328, 0.0], [0.0, 0.0, 45.306]], "sites_fractional": [["Si", 0.9963, 0.5008, 0.6041], ["Si", 0.1642, 0.8305, 0.6051], ["Si", 0.0034, 0.9993, 0.6064], ["Si", 0.1622, 0.3295, 0.606], ["Si", 0.3281, 0.6631, 0.6044], ["Si", 0.3337, 0.169, 0.6055], ["Si", 0.4975, 0.502, 0.6067], ["Si", 0.667, 0.8331, 0.6044], ["Si", 0.4987, 0.0002, 0.6035], ["Si", 0.6654, 0.3322, 0.604], ["Si", 0.8293, 0.6651, 0.604], ["Si", 0.8304, 0.1656, 0.6057], ["C", 0.1642, 0.6656, 0.5905], ["C", 0.3307, 0.9994, 0.5914], ["C", 0.1663, 0.1663, 0.5912], ["C", 0.3303, 0.4976, 0.5918], ["C", 0.4977, 0.8313, 0.5916], ["C", 0.5002, 0.336, 0.5919], ["C", 0.6638, 0.6656, 0.5909], ["C", 0.8348, 0.0008, 0.592], ["C", 0.6658, 0.1665, 0.5905], ["C", 0.8305, 0.4993, 0.5905], ["C", 0.998, 0.8311, 0.5916], ["C", 0.9972, 0.3331, 0.592], ["Si", 0.1661, 0.6664, 0.5491], ["Si", 0.3324, 0.9998, 0.5496], ["Si", 0.1665, 0.1665, 0.5498], ["Si", 0.3328, 0.4991, 0.5498], ["Si", 0.4994, 0.8326, 0.5494], ["Si", 0.4999, 0.3341, 0.5498], ["Si", 0.6658, 0.666, 0.5494], ["Si", 0.8342, 0.0004, 0.5499], ["Si", 0.6668, 0.1668, 0.5491], ["Si", 0.8327, 0.4998, 0.549], ["Si", 0.9997, 0.8331, 0.5496], ["Si", 0.9995, 0.333, 0.5498], ["C", 0.1667, 0.5, 0.5355], ["C", 0.3333, 0.8333, 0.5355], ["C", 0.1667, 1.0, 0.5355], ["C", 0.3333, 0.3333, 0.5355], ["C", 0.5, 0.6667, 0.5355], ["C", 0.5, 0.1667, 0.5355], ["C", 0.6667, 0.5, 0.5355], ["C", 0.8333, 0.8333, 0.5355], ["C", 0.6667, 1.0, 0.5355], ["C", 0.8333, 0.3333, 0.5355], ["C", 0.0, 0.6667, 0.5355], ["C", 0.0, 0.1667, 0.5355], ["Si", 0.1667, 0.5, 0.4937], ["Si", 0.3333, 0.8333, 0.4937], ["Si", 0.1667, 1.0, 0.4937], ["Si", 0.3333, 0.3333, 0.4937], ["Si", 0.5, 0.6667, 0.4937], ["Si", 0.5, 0.1667, 0.4937], ["Si", 0.6667, 0.5, 0.4937], ["Si", 0.8333, 0.8333, 0.4937], ["Si", 0.6667, 1.0, 0.4937], ["Si", 0.8333, 0.3333, 0.4937], ["Si", 0.0, 0.6667, 0.4937], ["Si", 0.0, 0.1667, 0.4937], ["C", 0.1667, 0.6667, 0.4798], ["C", 0.3333, 0.0, 0.4798], ["C", 0.1667, 0.1667, 0.4798], ["C", 0.3333, 0.5, 0.4798], ["C", 0.5, 0.8333, 0.4798], ["C", 0.5, 0.3333, 0.4798], ["C", 0.6667, 0.6667, 0.4798], ["C", 0.8333, 0.0, 0.4798], ["C", 0.6667, 0.1667, 0.4798], ["C", 0.8333, 0.5, 0.4798], ["C", 0.0, 0.8333, 0.4798], ["C", 0.0, 0.3333, 0.4798], ["Si", 0.1667, 0.6667, 0.4381], ["Si", 0.3333, 0.0, 0.4381], ["Si", 0.1667, 0.1667, 0.4381], ["Si", 0.3333, 0.5, 0.4381], ["Si", 0.5, 0.8333, 0.4381], ["Si", 0.5, 0.3333, 0.4381], ["Si", 0.6667, 0.6667, 0.4381], ["Si", 0.8333, 0.0, 0.4381], ["Si", 0.6667, 0.1667, 0.4381], ["Si", 0.8333, 0.5, 0.4381], ["Si", 0.0, 0.8333, 0.4381], ["Si", 0.0, 0.3333, 0.4381], ["C", 1.0, 0.5, 0.4244], ["C", 0.1667, 0.8333, 0.4244], ["C", 0.0, 0.0, 0.4244], ["C", 0.1667, 0.3333, 0.4244], ["C", 0.3333, 0.6667, 0.4244], ["C", 0.3333, 0.1667, 0.4244], ["C", 0.5, 0.5, 0.4244], ["C", 0.6667, 0.8333, 0.4244], ["C", 0.5, 1.0, 0.4244], ["C", 0.6667, 0.3333, 0.4244], ["C", 0.8333, 0.6667, 0.4244], ["C", 0.8333, 0.1667, 0.4244], ["Si", 1.0, 0.5, 0.3826], ["Si", 0.1667, 0.8333, 0.3826], ["Si", 0.0, 0.0, 0.3826], ["Si", 0.1667, 0.3333, 0.3826], ["Si", 0.3333, 0.6667, 0.3826], ["Si", 0.3333, 0.1667, 0.3826], ["Si", 0.5, 0.5, 0.3826], ["Si", 0.6667, 0.8333, 0.3826], ["Si", 0.5, 1.0, 0.3826], ["Si", 0.6667, 0.3333, 0.3826], ["Si", 0.8333, 0.6667, 0.3826], ["Si", 0.8333, 0.1667, 0.3826], ["C", 0.1667, 0.6667, 0.3687], ["C", 0.3333, 0.0, 0.3687], ["C", 0.1667, 0.1667, 0.3687], ["C", 0.3333, 0.5, 0.3687], ["C", 0.5, 0.8333, 0.3687], ["C", 0.5, 0.3333, 0.3687], ["C", 0.6667, 0.6667, 0.3687], ["C", 0.8333, 0.0, 0.3687], ["C", 0.6667, 0.1667, 0.3687], ["C", 0.8333, 0.5, 0.3687], ["C", 0.0, 0.8333, 0.3687], ["C", 0.0, 0.3333, 0.3687], ["H", 0.1667, 0.6667, 0.345], ["H", 0.3333, 0.0, 0.345], ["H", 0.1667, 0.1667, 0.345], ["H", 0.3333, 0.5, 0.345], ["H", 0.5, 0.8333, 0.345], ["H", 0.5, 0.3333, 0.345], ["H", 0.6667, 0.6667, 0.345], ["H", 0.8333, 0.0, 0.345], ["H", 0.6667, 0.1667, 0.345], ["H", 0.8333, 0.5, 0.345], ["H", 0.0, 0.8333, 0.345], ["H", 0.0, 0.3333, 0.345], ["Si", 0.0015, 0.4988, 0.9986], ["Si", 0.1703, 0.8347, 0.0015], ["Si", 0.0018, 0.0015, 0.0001], ["Si", 0.1669, 0.3301, 0.9994], ["Si", 0.3324, 0.6677, 0.0003], ["Si", 0.3324, 0.1655, 0.0001], ["Si", 0.5002, 0.5012, 0.9989], ["Si", 0.6688, 0.8327, 0.0019], ["Si", 0.5044, 0.0015, 0.0015], ["Si", 0.6676, 0.3334, 0.9992], ["Si", 0.8332, 0.6655, 0.9982], ["Si", 0.8372, 0.1694, 0.9997], ["C", 0.1665, 0.6665, 0.014], ["C", 0.3368, 0.0017, 0.0143], ["C", 0.1675, 0.1661, 0.0143], ["C", 0.3329, 0.5005, 0.0126], ["C", 0.5009, 0.8326, 0.0141], ["C", 0.5001, 0.3333, 0.0129], ["C", 0.6678, 0.6661, 0.0139], ["C", 0.8353, 0.0011, 0.0137], ["C", 0.6694, 0.1684, 0.0138], ["C", 0.8346, 0.4998, 0.0128], ["C", 0.001, 0.8333, 0.0126], ["C", 0.0028, 0.3339, 0.0137], ["Si", 0.1662, 0.6661, 0.0556], ["Si", 0.3341, 0.0007, 0.0559], ["Si", 0.1666, 0.1666, 0.0557], ["Si", 0.333, 0.5001, 0.055], ["Si", 0.4998, 0.8327, 0.0559], ["Si", 0.5, 0.3333, 0.055], ["Si", 0.6668, 0.666, 0.0554], ["Si", 0.8341, 0.0005, 0.0555], ["Si", 0.6673, 0.1674, 0.0555], ["Si", 0.8335, 0.4998, 0.0548], ["Si", 0.9997, 0.8329, 0.0551], ["Si", 0.0005, 0.3335, 0.0552], ["C", 0.1667, 0.5, 0.0693], ["C", 0.3333, 0.8333, 0.0693], ["C", 0.1667, 1.0, 0.0693], ["C", 0.3333, 0.3333, 0.0693], ["C", 0.5, 0.6667, 0.0693], ["C", 0.5, 0.1667, 0.0693], ["C", 0.6667, 0.5, 0.0693], ["C", 0.8333, 0.8333, 0.0693], ["C", 0.6667, 1.0, 0.0693], ["C", 0.8333, 0.3333, 0.0693], ["C", 0.0, 0.6667, 0.0693], ["C", 0.0, 0.1667, 0.0693], ["Si", 0.1667, 0.5, 0.1111], ["Si", 0.3333, 0.8333, 0.1111], ["Si", 0.1667, 1.0, 0.1111], ["Si", 0.3333, 0.3333, 0.1111], ["Si", 0.5, 0.6667, 0.1111], ["Si", 0.5, 0.1667, 0.1111], ["Si", 0.6667, 0.5, 0.1111], ["Si", 0.8333, 0.8333, 0.1111], ["Si", 0.6667, 1.0, 0.1111], ["Si", 0.8333, 0.3333, 0.1111], ["Si", 0.0, 0.6667, 0.1111], ["Si", 0.0, 0.1667, 0.1111], ["C", 0.1667, 0.6667, 0.1251], ["C", 0.3333, 0.0, 0.1251], ["C", 0.1667, 0.1667, 0.1251], ["C", 0.3333, 0.5, 0.1251], ["C", 0.5, 0.8333, 0.1251], ["C", 0.5, 0.3333, 0.1251], ["C", 0.6667, 0.6667, 0.1251], ["C", 0.8333, 0.0, 0.1251], ["C", 0.6667, 0.1667, 0.1251], ["C", 0.8333, 0.5, 0.1251], ["C", 0.0, 0.8333, 0.1251], ["C", 0.0, 0.3333, 0.1251], ["Si", 0.1667, 0.6667, 0.1667], ["Si", 0.3333, 0.0, 0.1667], ["Si", 0.1667, 0.1667, 0.1667], ["Si", 0.3333, 0.5, 0.1667], ["Si", 0.5, 0.8333, 0.1667], ["Si", 0.5, 0.3333, 0.1667], ["Si", 0.6667, 0.6667, 0.1667], ["Si", 0.8333, 0.0, 0.1667], ["Si", 0.6667, 0.1667, 0.1667], ["Si", 0.8333, 0.5, 0.1667], ["Si", 0.0, 0.8333, 0.1667], ["Si", 0.0, 0.3333, 0.1667], ["C", 1.0, 0.5, 0.1805], ["C", 0.1667, 0.8333, 0.1805], ["C", 0.0, 0.0, 0.1805], ["C", 0.1667, 0.3333, 0.1805], ["C", 0.3333, 0.6667, 0.1805], ["C", 0.3333, 0.1667, 0.1805], ["C", 0.5, 0.5, 0.1805], ["C", 0.6667, 0.8333, 0.1805], ["C", 0.5, 1.0, 0.1805], ["C", 0.6667, 0.3333, 0.1805], ["C", 0.8333, 0.6667, 0.1805], ["C", 0.8333, 0.1667, 0.1805], ["Si", 1.0, 0.5, 0.2223], ["Si", 0.1667, 0.8333, 0.2223], ["Si", 0.0, 0.0, 0.2223], ["Si", 0.1667, 0.3333, 0.2223], ["Si", 0.3333, 0.6667, 0.2223], ["Si", 0.3333, 0.1667, 0.2223], ["Si", 0.5, 0.5, 0.2223], ["Si", 0.6667, 0.8333, 0.2223], ["Si", 0.5, 1.0, 0.2223], ["Si", 0.6667, 0.3333, 0.2223], ["Si", 0.8333, 0.6667, 0.2223], ["Si", 0.8333, 0.1667, 0.2223], ["C", 0.1667, 0.6667, 0.2362], ["C", 0.3333, 0.0, 0.2362], ["C", 0.1667, 0.1667, 0.2362], ["C", 0.3333, 0.5, 0.2362], ["C", 0.5, 0.8333, 0.2362], ["C", 0.5, 0.3333, 0.2362], ["C", 0.6667, 0.6667, 0.2362], ["C", 0.8333, 0.0, 0.2362], ["C", 0.6667, 0.1667, 0.2362], ["C", 0.8333, 0.5, 0.2362], ["C", 0.0, 0.8333, 0.2362], ["C", 0.0, 0.3333, 0.2362], ["H", 0.1667, 0.6667, 0.2598], ["H", 0.3333, 0.0, 0.2598], ["H", 0.1667, 0.1667, 0.2598], ["H", 0.3333, 0.5, 0.2598], ["H", 0.5, 0.8333, 0.2598], ["H", 0.5, 0.3333, 0.2598], ["H", 0.6667, 0.6667, 0.2598], ["H", 0.8333, 0.0, 0.2598], ["H", 0.6667, 0.1667, 0.2598], ["H", 0.8333, 0.5, 0.2598], ["H", 0.0, 0.8333, 0.2598], ["H", 0.0, 0.3333, 0.2598], ["O", 0.1575, 0.4952, 0.6902], ["Nb", 0.9169, 0.2448, 0.7957], ["Nb", 0.1638, 0.116, 0.9358], ["O", 0.0127, 0.4968, 0.963], ["Nb", 0.1376, 0.7394, 0.7778], ["O", 0.6717, 0.8275, 0.6405], ["O", 0.5176, 0.0355, 0.7534], ["O", 0.8375, 0.3056, 0.7684], ["O", 0.3839, 0.52, 0.8004], ["Nb", 0.6416, 0.7328, 0.8564], ["O", 0.8172, 0.8503, 0.6919], ["O", 0.4604, 0.5173, 0.8553], ["O", 0.9787, 0.6037, 0.6923], ["O", 0.29, 0.423, 0.7349], ["O", 0.1229, 0.5775, 0.7517], ["Nb", 0.47, 0.1555, 0.8829], ["O", 0.859, 0.0509, 0.7941], ["Nb", 0.8099, 0.5038, 0.6691], ["O", 0.3692, 0.2539, 0.9076], ["O", 0.3044, 0.653, 0.6408], ["O", 0.8191, 0.1613, 0.6421], ["Dy", 0.9333, 0.1508, 0.8724], ["O", 0.4109, 0.1857, 0.803], ["Dy", 0.9071, 0.876, 0.8095], ["O", 0.5032, 0.685, 0.6931], ["O", 0.6789, 0.332, 0.641], ["O", 0.5088, 0.9967, 0.9647], ["O", 0.6357, 0.1628, 0.8673], ["O", 0.6843, 0.0259, 0.6911], ["Dy", 0.9284, 0.0824, 0.6755], ["O", 0.1252, 0.9719, 0.911], ["Nb", 0.3114, 0.5913, 0.8342], ["O", 0.0175, 0.998, 0.6421], ["O", 0.0612, 0.8751, 0.8433], ["O", 0.72, 0.4214, 0.8359], ["O", 0.3414, 0.1749, 0.7443], ["Dy", 0.9561, 0.3935, 0.7229], ["O", 0.4952, 0.5153, 0.6432], ["O", 0.6968, 0.6692, 0.8234], ["O", 0.9699, 0.2047, 0.7189], ["O", 0.6653, 0.3591, 0.8983], ["Nb", 0.6648, 0.8387, 0.9249], ["Dy", 0.5298, 0.4227, 0.8178], ["O", 0.1844, 0.4275, 0.8545], ["Nb", 0.3409, 0.8467, 0.9408], ["O", 0.0116, 0.011, 0.9633], ["Dy", 0.7045, 0.1875, 0.9323], ["Nb", 0.3013, 0.3504, 0.881], ["O", 0.3125, 0.994, 0.8626], ["O", 0.3425, 0.1761, 0.6413], ["O", 0.4237, 0.7223, 0.7529], ["O", 0.6797, 0.5383, 0.6895], ["Nb", 0.6618, 0.7062, 0.6728], ["O", 0.1442, 0.1643, 0.8516], ["Nb", 0.2373, 0.077, 0.83], ["Dy", 0.1411, 0.1909, 0.742], ["O", 0.1663, 0.3155, 0.9631], ["Nb", 0.37, 0.0533, 0.7673], ["O", 0.9446, 0.5936, 0.8754], ["Dy", 0.2419, 0.0155, 0.673], ["Dy", 0.4821, 0.881, 0.7154], ["O", 0.4106, 0.2637, 0.8532], ["Nb", 0.1669, 0.6496, 0.6686], ["O", 0.2771, 0.8094, 0.6921], ["O", 0.4938, 0.7683, 0.8455], ["O", 0.5095, 0.0123, 0.6395], ["O", 0.6659, 0.3305, 0.9624], ["O", 0.8057, 0.9165, 0.8527], ["O", 0.4902, 0.8121, 0.9162], ["O", 0.2126, 0.8753, 0.7472], ["O", 0.7759, 0.3281, 0.691], ["O", 0.1649, 0.8214, 0.6416], ["Nb", 0.2867, 0.5448, 0.7639], ["O", 0.1037, 0.3262, 0.7806], ["O", 0.2157, 0.7014, 0.8522], ["O", 0.6727, 0.8344, 0.9653], ["O", 0.8121, 0.6485, 0.6407], ["O", 0.1737, 0.1628, 0.6943], ["O", 0.9635, 0.72, 0.786], ["O", 0.2129, 0.6174, 0.8016], ["O", 0.5038, 0.5038, 0.9632], ["Nb", 0.8053, 0.382, 0.8664], ["O", 0.904, 0.3189, 0.899], ["O", 0.3291, 0.6861, 0.9632], ["O", 0.9887, 0.5184, 0.6407], ["O", 0.2092, 0.7634, 0.9088], ["O", 0.8384, 0.1745, 0.964], ["O", 0.3253, 0.4895, 0.9064], ["O", 0.6756, 0.698, 0.8988], ["O", 0.1539, 0.3218, 0.6419], ["O", 0.3139, 0.1507, 0.9638], ["O", 0.8228, 0.6593, 0.9625], ["Dy", 0.1106, 0.4275, 0.9311], ["O", 0.1265, 0.0502, 0.7954], ["O", 0.4735, 0.0919, 0.6918], ["Nb", 0.1219, 0.7736, 0.8722], ["Nb", 0.6354, 0.1431, 0.6693], ["O", 0.7773, 0.0209, 0.9096], ["O", 0.1086, 0.228, 0.9062], ["O", 0.2696, 0.902, 0.8018], ["Dy", 0.3051, 0.4057, 0.6765], ["Dy", 0.6587, 0.5028, 0.9356], ["O", 0.2004, 0.8471, 0.9651], ["O", 0.8913, 0.2877, 0.8379], ["O", 0.4508, 0.0431, 0.9155]]}, "definitions": "The barrier for holes is the channel's valence edge less the insulator's, and that for electrons is the insulator's conduction edge less the channel's. By our own rule, the glass's valence edge passes over one filled level for every 20 anions, which in oxides usually puts it 0.2 to 0.7 eV under the highest, and with nitrogen can put it further. Its conduction edge passes over up to as many empty levels that are spread over fewer than ten atoms.", "run_times": ["r²SCAN and HSE06 on the channel's crystal in our DFT code (8 atoms): 8 s on 16 vCPUs (Intel Xeon).", "melt, quench and vibrations of the glass with PET-MAD, 6 runs (99 atoms): 1,529 to 1,780 s each on 4 vCPUs (AMD EPYC).", "r²SCAN relaxation of the glass in our DFT code, 6 runs (99 atoms): 375 to 943 s each on 16 vCPUs (Intel Xeon).", "levels of the glass in our DFT code, once with HSE06 and twice with dielectric-dependent PBE0, 6 runs (99 atoms): 357 to 596 s each on 16 vCPUs (Intel Xeon).", "melt and quench of the insulator on the channel with PET-MAD, 10 runs (273 atoms): 925 to 1,387 s each on 16 vCPUs (AMD EPYC, Intel Xeon).", "r²SCAN relaxation of the stack in our DFT code, 10 runs (369 atoms): 254 to 592 s each on 16 vCPUs (Intel Xeon)."]}